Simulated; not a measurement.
{"formula": "Li2B4O7", "space_group": "I4_1cd", "property": "relaxed structure and ground state", "method": {"name": "BEEF-vdW", "program": "VASP 6.6.1", "in_general": "The crystal is relaxed with density functional theory in VASP, a plane-wave PAW code, using BEEF-vdW, a nonlocal van der Waals functional that was trained on molecules, solids and surfaces, with spin. DFT starts from a learned potential's guess (PET-MAD or PET-OMat) where that lies near the starting structure, and from the starting structure too where the guess goes far. A few collinear magnetic orders are tried wherever a moment survives, and the relaxation keeps the starting symmetry unless such an order lowers it. All this is at 0 K, for perfectly ordered crystals, without zero-point energy, spin–orbit coupling or a Hubbard U. VASP gives the energies, forces and stresses, and our own optimiser moves the atoms and the cell, with the stress corrected for the finite cutoff."}, "values": {"volume_Å3_per_atom": 9.57, "density_g_per_cm3": 2.26, "formation_energy_eV_per_atom": -2.417, "band_gap_eV": 5.83, "least_direct_gap_eV": 5.88, "magnetic_order": "none"}, "structure": {"cell": {"a": 9.572, "c": 10.869}, "sites": [["Li", "16b", 0.1691, 0.1824, 0], ["B", "16b", 0.0467, 0.1136, 0.751], ["B", "16b", 0.0782, 0.331, 0.6185], ["O", "8a", 0, 0, 0.175], ["O", "16b", 0.0637, 0.3458, 0.0975], ["O", "16b", 0.0756, 0.1741, 0.3213], ["O", "16b", 0.1269, 0.2218, 0.6868]], "relaxed_in": "BEEF-vdW", "starting_structure": "a measured one from the Crystallography Open Database", "before_relaxation": {"space_group": "I4_1cd", "cell": {"a": 9.479, "c": 10.29}, "sites": [["Li", "16b", 0.1497, 0.1651, 0], ["B", "16b", 0.0537, 0.1125, 0.7316], ["B", "16b", 0.0861, 0.3319, 0.5999], ["O", "8a", 0, 0, 0.1492], ["O", "16b", 0.0568, 0.3438, 0.0803], ["O", "16b", 0.0671, 0.1776, 0.3054], ["O", "16b", 0.1372, 0.2183, 0.6645]]}}, "measured": ["Measured at an unlisted temperature: a = 9.479 Å and c = 10.290 Å (Muradyan et al., Kristallografiya 34, 1400, 1989; COD 1511473). The relaxed volume is 7.7% larger. In the measured cell, the relaxed fractional coordinates put every atom within 0.30 Å of its measured place."], "notes_on_the_results": {"notes": ["Relaxed Li₂B₄O₇: space group I4_1cd, 52 atoms in the primitive cell, 9.57 Å³ per atom, 2.26 g/cm³", "Neighbours: Li has 4 O (1 at 1.98, 2 at 2.01 and 1 at 2.14 Å) [LiO₄, with angles of 68 to 142°]. B1 has 4 O at 1.44 to 1.54 Å. B2 has 3 O (1 at 1.36 and 2 at 1.38 Å). O1 has 2 B at 1.44 Å (110° apart). O2 has 2 B at 1.38 and 1.54 Å (119° apart) and 2 Li at 2.01 and 2.14 Å. O3 and O4 have 2 B at 1.36 to 1.51 Å (116 to 128° apart) and 1 Li at 1.98 to 2.01 Å. The shortest Li–Li distance is 3.07 Å.", "Formation energy: −2.417 eV per atom, from bcc Li (space group Im-3m), α-rhombohedral B (space group R-3m) and O₂ molecules.", "Magnetism: no moments survive from a start with parallel spins.", "Band gap (BEEF-vdW): 5.83 eV, indirect, from the zone-boundary point k = (0, 0, 1) to Γ. The least direct gap is 5.88 eV, at Γ. Here k is in the reciprocal axes of the conventional cell."]}, "run_times": {"this_calculation": ["The learned potential PET-MAD, first guess at the structure, which DFT may not use (52 atoms): 11 s on 4 vCPUs (Intel Xeon).", "VASP, BEEF-vdW single point, 2 runs (52 atoms): 69 s (16 k-points, spin-polarised, light settings) and 4.2 min (75 k-points) on 32 vCPUs (AMD EPYC).", "The learned potential PET-OMat, finite-difference Hessian to precondition DFT's relaxation (52 atoms): 18 s on 4 vCPUs (AMD EPYC).", "VASP, BEEF-vdW relaxation (52 atoms, 16 k-points, 6 steps): 6.5 min on 32 vCPUs (Intel Xeon).", "VASP, BEEF-vdW single point with band energies (52 atoms, 3×3×3 k-mesh, bands at 49 k-points): 5.5 min on 32 vCPUs (Intel Xeon).", "Together these used 9.3 vCPU-hours."]}}